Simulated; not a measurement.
{"formula": "Pd6Al", "space_group": "R-3m", "property": "electric field gradients and quadrupole couplings", "method": {"name": "r²SCAN", "program": "our DFT code", "known_error": "In our tests on 74 crystals, 83 quadrupole couplings of various elements lay typically 10% from the measured ones, and within 25% four times in five, though small ones can be far off."}, "notes": ["The gradients are for atoms at rest. Vzz is the tensor's principal value of largest size. A coupling is the size of eQVzz/h, for the isotope's tabulated quadrupole moment Q (Stone, IAEA, INDC(NDS)-0833, 2021). A site's number counts its element's sites in the structure's order."], "caution": "Some of these results are doubtful; see the notes after them.", "values": {"sites": {"Pd1": {"Vzz_1e21_V_per_m2": 1.36, "asymmetry": 0.0, "isotope": "105Pd", "quadrupole_coupling_size_MHz": 21.8, "highest_NQR_line_MHz": 6.53}, "Pd2": {"Vzz_1e21_V_per_m2": -0.88, "asymmetry": 0.0, "isotope": "105Pd", "quadrupole_coupling_size_MHz": 14.0, "highest_NQR_line_MHz": 4.19}, "Pd3": {"Vzz_1e21_V_per_m2": 0.94, "asymmetry": 0.0, "isotope": "105Pd", "quadrupole_coupling_size_MHz": 15.0, "highest_NQR_line_MHz": 4.49}, "Al": {"Vzz_1e21_V_per_m2": -0.35, "asymmetry": 0.0, "Vzz_axis": "along c (towards a neighbouring Pd)", "isotope": "27Al", "quadrupole_coupling_size_MHz": 1.23, "highest_NQR_line_MHz": 0.369}}}, "structure": {"cell": {"a": 4.379, "c": 18.719}, "sites": [["Pd", "6c", 0, 0, 0.1382], ["Pd", "6c", 0, 0, 0.2888], ["Pd", "6c", 0, 0, 0.4301], ["Al", "3a", 0, 0, 0]], "relaxed_in": "r²SCAN", "starting_structure": "a calculated one from the Alexandria database"}, "ground_state": {"method": "r²SCAN", "program": "our DFT code", "energy_above_hull_meV_per_atom": 78, "magnetic_order": "none"}, "notes_on_the_results": {"notes": ["By Löwdin's projections, Al's p orbital along the axis of Vzz holds 0.70 electrons, and the two across it 0.69 each on average. These counts move charge from anions to cations, so they compare only between sites with like neighbours, and to about 0.03 electron. In our tests an imbalance of under 0.2 electron followed the gradient poorly.", "The gradient at Pd1, Pd2 and Pd3 is what is left of large parts that cancel. In our repeats of gradients over 0.3 × 10²¹ V/m² that passed our other checks, our DFT code's and VASP's sizes differed by over a quarter at 3 of 36 sites of Pd and 12 of 55 of Pt.", "At Pd1, Pd2 and Pd3, a coarser mesh of k-points may change the gradient by up to a quarter, or by 0.04 × 10²¹ V/m² where it is small."]}, "run_times": {"this_property": ["Our DFT code, r²SCAN single point with electric field gradients (7 atoms, 4,000 k-points): 21 s on 16 vCPUs (Intel Xeon).", "Our DFT code, r²SCAN single point with electric field gradients (7 atoms, 2,048 k-points): 40 s on 4 vCPUs (Intel Xeon).", "Our DFT code, r²SCAN single point (7 atoms, 864 k-points): 25 s on 4 vCPUs (Intel Xeon).", "Together these used 9.9 vCPU-minutes."]}}